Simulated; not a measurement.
{"formula": "Sr5V3O13", "space_group": "P6_3/m", "property": "phonon spectrum", "method": {"name": "harmonic phonons by finite displacements in r²SCAN", "program": "The DFT code for the forces and phonopy 4.13 for the interpolation, with our own scripts for the force constants and sums", "known_error": "In our tests of r²SCAN on magnetic insulators, mostly with a U, the highest optical frequency at Γ, without any longitudinal shift, was typically 1% from the measured one and at worst 35% (17 crystals), and the entropy, which lacks the spins' part, up to 22% too low (4)."}, "notes": ["The force constants are from frozen waves at 4 distinct wavevectors, on a superlattice that is at least 14 Å across.", "The LO–TO splitting is from Born charges and ε∞ found by perturbation theory with PBEsol+U, on the crystal as relaxed in PBEsol+U, with a U of 2.4 eV on V, so the longitudinal modes and the highest frequency are less sure than the rest.", "The optical frequencies at Γ are without the shift of the longitudinal modes.", "The sums over the modes are given whether or not the crystal survives to each temperature, and leave out anharmonicity, thermal expansion and the spins' part.", "An instability between the calculated wavevectors could be missed, as could a weak one to a uniform strain.", "The Debye temperature is that of a Debye spectrum with the same mean frequency, and can lie far from the usual one, which rests on the sound waves.", "The dispersion's lines are in the reciprocal axes of the conventional cell, and run from Γ up to the wave that doubles the primitive cell. A point with * is interpolated, which is least sure for the lowest branches, and can make a real mode imaginary. At ζ = 0 the longitudinal modes have their shift for that direction. Only the lowest and the highest modes are listed, and … stands for the rest.", "The remaining notes are on the crystal's structure and ground state.", "Where the moments lie on non-metals, the gap in r²SCAN can be far narrower than a hybrid functional's.", "r²SCAN can choose the wrong magnetic order, or give one to a crystal that really has none."], "values": {"has_imaginary_modes": false, "highest_frequency_cm-1": 909, "optical_frequencies_at_gamma_cm-1": [30, 30, 51, 66, 66, 68, 68, 77, 82, 82, 86, 86, 90, 90, 100, 100, 104, 111, 112, 121, 122, 125, 125, 126, 134, 135, 135, 140, 140, 141, 143, 148, 148, 154, 156, 156, 161, 161, 163, 172, 172, 175, 175, 176, 176, 178, 178, 183, 183, 190, 197, 200, 200, 201, 205, 205, 207, 221, 221, 240, 241, 241, 247, 247, 249, 302, 302, 304, 304, 337, 342, 342, 345, 345, 345, 355, 355, 361, 361, 362, 363, 364, 364, 387, 387, 388, 388, 390, 390, 394, 396, 404, 404, 405, 406, 429, 430, 433, 433, 799, 799, 808, 808, 820, 821, 826, 829, 829, 831, 831, 839, 839, 847, 857, 857, 860, 870, 872, 872, 874, 880, 880, 903], "highest_longitudinal_frequency_at_gamma_cm-1": 906, "frequencies_at_zone_boundary_cm-1": {"M": [32, 45, 47, 53, 54, 62, 64, 66, 77, 78, 83, 83, 86, 89, 90, 90, 92, 94, 98, 101, 104, 109, 109, 110, 121, 122, 123, 124, 126, 131, 132, 136, 136, 139, 149, 149, 150, 154, 158, 160, 166, 169, 170, 171, 174, 176, 179, 184, 185, 185, 187, 187, 188, 197, 198, 198, 206, 212, 218, 219, 226, 235, 236, 239, 243, 244, 250, 250, 302, 303, 305, 318, 337, 339, 343, 346, 347, 349, 356, 356, 359, 359, 362, 363, 364, 365, 376, 386, 386, 390, 391, 392, 400, 400, 401, 402, 407, 410, 418, 431, 440, 441, 799, 809, 812, 816, 821, 822, 823, 826, 830, 831, 842, 843, 847, 855, 856, 863, 866, 869, 871, 871, 873, 896, 898, 909], "A": [53, 53, 53, 53, 68, 68, 68, 68, 68, 68, 85, 85, 85, 85, 106, 106, 106, 106, 106, 106, 115, 115, 118, 118, 118, 118, 119, 119, 141, 141, 141, 141, 143, 143, 148, 148, 149, 149, 163, 163, 163, 163, 167, 167, 167, 167, 170, 170, 185, 185, 185, 185, 190, 190, 200, 200, 213, 213, 213, 213, 221, 221, 241, 241, 246, 246, 246, 246, 303, 303, 303, 303, 345, 345, 345, 345, 350, 350, 362, 362, 362, 362, 371, 371, 374, 374, 374, 374, 386, 386, 386, 386, 388, 388, 413, 413, 413, 413, 415, 415, 424, 424, 801, 801, 801, 801, 822, 822, 824, 824, 824, 824, 862, 862, 862, 862, 865, 865, 867, 867, 876, 876, 876, 876, 901, 901], "L": [54, 54, 60, 60, 66, 66, 74, 74, 76, 76, 84, 84, 86, 86, 94, 94, 100, 100, 104, 104, 113, 113, 116, 116, 118, 118, 133, 133, 140, 140, 142, 142, 145, 145, 150, 150, 154, 154, 157, 157, 159, 159, 164, 164, 173, 173, 177, 177, 180, 180, 187, 187, 191, 191, 193, 193, 209, 209, 216, 216, 221, 221, 241, 241, 245, 245, 248, 248, 303, 303, 306, 306, 341, 341, 349, 349, 351, 351, 354, 354, 358, 358, 364, 364, 374, 374, 381, 381, 387, 387, 387, 387, 396, 396, 410, 410, 414, 414, 417, 417, 421, 421, 801, 801, 808, 808, 817, 817, 827, 827, 831, 831, 842, 842, 861, 861, 864, 864, 867, 867, 875, 875, 886, 886, 900, 900]}, "dispersion_cm-1": {"(ζ, 0, 0)": {"ζ = 0": [0, 0, 0, 30, 30, 51, 66, 66, 68, 72, 77, 82, 82, 86, 86, 90, 90, 100, 100, 104, 111, 112, 121, "…", 872, 872, 874, 880, 903, 906], "ζ = 1/4*": [22, 26, 36, 40, 49, 56, 65, 72, 73, 74, 77, 77, 82, 83, 88, "…", 872, 873, 887, 903, 907], "ζ = 1/2": [32, 45, 47, 53, 54, 62, 64, 66, 77, 78, 83, 83, 86, 89, 89, "…", 871, 873, 896, 898, 909]}, "(ζ, ζ, 0)": {"ζ = 0": [0, 0, 0, 30, 30, 51, 66, 66, 68, 72, 77, 82, 82, 86, 86, 90, 90, 100, 100, 104, 111, 112, 121, "…", 872, 872, 874, 880, 903, 906], "ζ = 1/3*": [36, 53, 53, 55, 58, 59, 59, 65, 65, 80, 85, 86, 86, 89, 89, 96, 96, 101, 102, 102, 105, 105, "…", 868, 868, 871, 871, 872, 899, 899, 908], "ζ = 1/2": [32, 45, 47, 53, 54, 62, 64, 66, 77, 78, 83, 83, 86, 89, 89, "…", 871, 873, 896, 898, 909]}, "(0, 0, ζ)": {"ζ = 0": [0, 0, 0, 30, 30, 51, 66, 66, 68, 68, 82, 82, 82, 86, 86, 90, 90, 100, 100, 104, 111, 112, 122, 123, "…", 872, 872, 874, 880, 880, 903, 904], "ζ = 1/4*": [29, 29, 51, 51, 58, 63, 63, 66, 69, 69, 78, 81, 81, 89, 89, 100, 100, 104, 104, 107, 108, 115, 119, "…", 872, 872, 876, 881, 881, 899, 904], "ζ = 1/2": [53, 53, 53, 53, 68, 68, 68, 68, 68, 68, 85, 85, 85, 85, 106, 106, 106, 106, 106, 106, 115, 115, 118, 118, 118, 118, 119, 119, 141, 141, 141, 141, 143, 143, 148, 148, 149, 149, 163, 163, 163, 163, 167, 167, 167, 167, 170, 170, "…", 862, 862, 862, 862, 865, 865, 867, 867, 876, 876, 876, 876, 901, 901]}}, "density_of_states": {"bin_width_cm-1": 50, "percent_of_modes": [2, 12, 15, 16, 9, 1, 7, 13, 6, 0, 0, 0, 0, 0, 0, 1, 9, 9, 1]}, "mean_frequency_cm-1": 340, "mean_frequency_by_element_cm-1": {"Sr": 131, "V": 427, "O": 401}, "debye_temperature_of_the_mean_frequency_K": 653, "widest_gap_cm-1": 357, "branch_groups": [{"branches": 68, "range_cm-1": [0, 263], "kinetic_energy_percent": {"O": 44, "Sr": 43, "V": 13}}, {"branches": 4, "range_cm-1": [302, 318], "kinetic_energy_percent": {"O": 89}}, {"branches": 30, "range_cm-1": [337, 442], "kinetic_energy_percent": {"O": 88, "V": 11}}, {"branches": 24, "range_cm-1": [799, 909], "kinetic_energy_percent": {"O": 75, "V": 25}}], "zero_point_energy_meV_per_atom": 63.3, "vibrational_free_energy_meV_per_atom": {"50 K": 63, "100 K": 60, "200 K": 48, "298 K": 27, "600 K": -73, "1000 K": -262}, "vibrational_entropy_J_per_K_mol_atoms": {"50 K": 2.3, "100 K": 7.4, "200 K": 16.7, "298 K": 23.9, "600 K": 38.9, "1000 K": 51.0}, "isochoric_heat_capacity_J_per_K_mol_atoms": {"50 K": 4.6, "100 K": 10.3, "200 K": 16.4, "298 K": 19.4, "600 K": 23.0, "1000 K": 24.2}, "isochoric_specific_heat_at_298_K_J_per_g_K": 0.51, "mean_on_site_force_constant_N_per_m": {"Sr": 108, "V": 836, "O": 218}, "rms_displacement_along_one_axis_at_298_K_Å": {"Sr": 0.097, "V": 0.08, "O": 0.127}, "rms_displacement_along_one_axis_at_0_K_Å": {"Sr": 0.043, "V": 0.039, "O": 0.067}, "rms_displacement_by_axis_at_298_K_Å": {"Sr": {"c": 0.085, "perpendicular to c": 0.102}, "V": {"c": 0.079, "perpendicular to c": 0.08}, "O": {"c": 0.129, "perpendicular to c": 0.126}}}, "structure": {"cell": {"a": 10.072, "c": 7.426}, "sites": [["Sr", "4f", "1/3", "2/3", 0.0014], ["Sr", "6h", 0.0097, 0.2561, 0.25], ["V", "6h", 0.3996, 0.3665, 0.25], ["O", "2a", 0, 0, 0.25], ["O", "6h", 0.1625, 0.6787, 0.25], ["O", "6h", 0.5327, 0.1292, 0.25], ["O", "12i", 0.094, 0.3433, 0.5669]], "relaxed_in": "r²SCAN", "starting_structure": "a calculated one from the Alexandria database"}, "ground_state": {"method": "r²SCAN", "program": "dft", "energy_above_hull_meV_per_atom": 20, "magnetic_order": "antiferromagnetic"}, "notes_on_the_results": {"notes": ["The zone's boundary is listed only where a wave doubles the cell. The softest mode there has 59% of its kinetic energy on O and 36% on Sr. O moves furthest.", "The forces are those of its calculated antiferromagnetic order at 0 K."]}, "run_times": {"this_property": ["r²SCAN single point, 108 runs (spin-polarised): from 58 s (42 atoms, 72 k-points) to 11 min (84 atoms, 36 k-points) on 16 vCPUs, summing to 11 h.", "PBEsol+U single point (42 atoms, 3×3×3 k-mesh, spin-polarised): 49 s on 4 vCPUs (AMD EPYC).", "PBEsol+U single point, 2 runs (42 atoms, spin-polarised): 38 s (80 k-points) and 44 s (96 k-points) on 16 vCPUs (AMD EPYC).", "PBEsol+U relaxation (42 atoms, 36 k-points, spin-polarised, 6 steps): 52 s on 16 vCPUs (AMD EPYC).", "PBEsol+U single point with band energies, 2 runs (42 atoms, 80 k-points, spin-polarised): 45 s (bands at 7 k-points) and 1.7 min (bands at 47 k-points) on 16 vCPUs (AMD EPYC).", "PBEsol+U DFPT permittivity and Born charges with their ground state (42 atoms, 80 k-points, 96-point k-mesh for the field's response in a reduced basis, spin-polarised): 15 min on 32 vCPUs (AMD EPYC).", "phonopy, phonon spectrum and thermal properties from given force constants (42 atoms): 28 s on 4 vCPUs (Intel Xeon).", "phonopy, phonon density of states from given force constants (42 atoms): 10 s on 4 vCPUs (Intel Xeon).", "phonopy, phonon dispersion from given force constants (42 atoms): 2 s on 4 vCPUs (Intel Xeon).", "Together these used 178 vCPU-hours."]}}